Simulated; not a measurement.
{"formula": "IrGa", "space_group": "Pm-3m", "property": "relaxed structure and formation energy", "method": {"name": "r²SCAN", "program": "our DFT code", "known_error": "On alloys and other crystals with few anions or none in our tests, it missed measured formation enthalpies by 0.05 eV per atom and volumes by 1.5% on average."}, "notes": ["A learned potential took the relaxation's first steps, and DFT finished it. No distortion of lower symmetry was looked for, except any that an order of spins or orbitals brings, so the crystal may be unstable against one.", "The values with spin–orbit coupling rest on a further run, with no atom moved. All the others leave it out. In our tests on six compounds, our DFT code and VASP differed by 0.01 eV per atom on average in the coupling's effect on the formation energy.", "The hull is built from a list of measured and predicted phases of these elements, in the same method. Most of those were relaxed by a learned potential and then loosely by DFT, which in a few left the potential's cell as it was.", "In our tests the cohesive energies of 22 transition metals missed by 0.4 eV per atom on average, and a compound carries its elements' errors in proportion.", "The states at the Fermi level are averaged over about 0.1 eV.", "The formation energy is relative to fcc Ir and α-Ga.", "A real form can lie above another if it is made at high pressure or temperature. DFT can also misrank two forms, as r²SCAN puts rutile above anatase, and hcp Co above bcc."], "values": {"formation_energy_eV_per_atom": -0.43, "energy_above_hull_meV_per_atom": 11, "cohesive_energy_eV_per_atom": 5.41, "band_gap_eV": 0.0, "states_at_fermi_level_per_eV_per_atom": 0.26, "unenhanced_sommerfeld_coefficient_mJ_per_K2_per_mol_of_atoms": 0.6, "density_g_per_cm3": 15.69, "volume_Å3_per_atom": 13.86, "magnetic_order": "none", "formation_energy_with_spin_orbit_eV_per_atom": -0.404, "band_gap_with_spin_orbit_eV": 0.0, "states_at_fermi_level_with_spin_orbit_per_eV_per_atom": 0.25, "dimensions_of_bonding": 3, "is_polar": false, "nearest_neighbours_Å": {"Ir–Ga": 2.62}, "neighbours": {"Ir": "8 Ga at 2.62 Å and 6 Ir at 3.03 Å", "Ga": "8 Ir at 2.62 Å and 6 Ga at 3.03 Å"}, "lowest_mixture_of_other_formulas": [{"formula": "Ir5Ga6", "space_group": "Immm", "share_of_atoms": 0.917, "formation_energy_eV_per_atom": -0.451, "structure_is_from": "Alexandria"}, {"formula": "Ir", "share_of_atoms": 0.083}], "energy_above_that_mixture_meV_per_atom": -17}, "measured": ["Measured at an unlisted temperature: a = 3.004 Å (Monatshefte für Chemie 94, 841, 1963; COD 1523837). The relaxed volume is 2.2% larger.", "The measured enthalpy of formation is −0.449 ± 0.019 eV per atom, by direct synthesis calorimetry, taken here to be of the form with space group Pm-3m (Meschel and Kleppa, Journal of Alloys and Compounds, 2000).", "A measured enthalpy of formation is usually for about 298 K, and from the elements in their standard states. It includes zero-point motion and the heat that the compound and its elements take up from 0 K, which a calculated formation energy leaves out.", "Measured: formation enthalpy -86.6 kJ/mol, or -0.449 eV per atom (give or take 0.019, by direct synthesis calorimetry).", "Measured: formation enthalpy -86.6 kJ/mol (give or take 0.019, by direct synthesis calorimetry).", "Measured: volume 13.55 Å³/atom (diffraction)."], "structure": {"cell": {"a": 3.026}, "sites": [["Ir", "1a", 0, 0, 0], ["Ga", "1b", 0.5, 0.5, 0.5]], "relaxed_in": "r²SCAN", "before_relaxation": {"source": "a measured one from the Crystallography Open Database", "space_group": "Pm-3m", "cell": {"a": 3.004}, "sites": [["Ir", "1a", 0, 0, 0], ["Ga", "1b", 0.5, 0.5, 0.5]]}}, "notes_on_the_results": {"notes": ["The crystal lies 11 meV per atom above another structure of this formula, one built by analogy with a form of ZrIr, in space group C2/m. That structure has a formation energy of −0.441 eV per atom and 14.0 Å³ per atom, and is listed with 8 atoms in its primitive cell. On its own mesh of k-points, that structure's gap is zero in r²SCAN.", "The relaxed crystal is itself among the listed phases, one from the Materials Project, and the Materials Project or the COD lists a sample in its space group.", "No lower state came from starting with parallel spins.", "Its electrons could fill whole bands, but these overlap the next by at least 0.95 eV."]}, "run_times": {"relaxation_and_ground_state": ["Our DFT code, r²SCAN single point, 4 runs (2 atoms): from 1 s (2,048 k-points, light settings) to 3 s (2,048 k-points, spin-polarised, light settings) on 4 vCPUs (AMD EPYC), summing to 8 s.", "Our DFT code, r²SCAN relaxation, 2 runs (2 atoms, 4 steps): 4 s (3,456 k-points) and 6 s (8,788 k-points) on 4 vCPUs (AMD EPYC).", "Our DFT code, r²SCAN single point with band energies, 4 runs (2 atoms, 1,458 k-points): from 1 s (bands at 24 k-points) to 3 s (bands at 821 k-points) on 4 vCPUs (AMD EPYC), summing to 8 s.", "Our DFT code, r²SCAN single point with density of states (2 atoms, 5,324 k-points): 3 s on 4 vCPUs (Intel Xeon 6975P-C).", "Our DFT code, r²SCAN+SOC single point with density of states (2 atoms, 5,324 k-points): 16 s on 4 vCPUs (AMD EPYC).", "Together these used 3.0 vCPU-minutes."]}}